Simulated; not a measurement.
{"formula": "Ca3ZrNb2N6", "space_group": "C2/m", "property": "relaxed structure and formation energy", "method": {"name": "r²SCAN", "program": "dft", "known_error": "On compounds other than oxides and halides in our tests, it missed measured formation enthalpies by 0.06 eV per atom and volumes by 1.6% on average. Its competing phases and elements may have used any of our builds. Put on one zero, their energies agreed within 0.13 meV per atom in nine of ten, but about one magnetic run in fifty ended in another state."}, "notes": ["A learned potential took the relaxation's first steps, and DFT finished it. No distortion of lower symmetry was looked for, except any that an order of spins or orbitals brings, so the crystal may be unstable against one.", "The hull is built from a list of measured and predicted phases of these elements, in the same method. Most of those were relaxed by a learned potential and then loosely by DFT, which in a few left the potential's cell as it was.", "In our tests the cohesive energies of 22 transition metals missed by 0.4 eV per atom on average, and a compound carries its elements' errors in proportion.", "The states at the Fermi level are averaged over about 0.1 eV.", "A label such as Ca1 counts that element's sites, in the structure's order.", "The formation energy is relative to fcc Ca, ω-Zr (lower in r²SCAN than its usual form), bcc Nb and N₂ molecules.", "Our list of phases has no other structure of this formula, so none was compared."], "values": {"formation_energy_eV_per_atom": -1.499, "energy_above_hull_meV_per_atom": 23, "cohesive_energy_eV_per_atom": 5.96, "band_gap_eV": 0.0, "states_at_fermi_level_per_eV_per_atom": 0.31, "unenhanced_sommerfeld_coefficient_mJ_per_K2_per_mol_of_atoms": 0.72, "density_g_per_cm3": 5.35, "volume_Å3_per_atom": 12.45, "magnetic_order": "none", "dimensions_of_bonding": 3, "is_polar": false, "nearest_neighbours_Å": {"Nb–N": 2.19, "Zr–N": 2.24, "Ca–N": 2.41}, "neighbours": {"Ca1": "6 N (2 at 2.41 and 4 at 2.46 Å) [CaN₆ octahedron, angles 82 to 98°]", "Ca2": "6 N (2 at 2.41 and 4 at 2.46 Å) [CaN₆ octahedron, angles 82 to 99°]", "Zr": "6 N at 2.24 Å and 6 Nb at 3.22 Å [ZrN₆ octahedron, angles 86 to 94°]", "Nb": "6 N at 2.19 Å, 3 Nb at 3.22 Å and 3 Zr at 3.22 Å [NbN₆ octahedron, angles 85 to 93°]", "N1": "2 Nb at 2.19 Å, 1 Zr at 2.24 Å and 3 Ca (1 at 2.41 and 2 at 2.46 Å)", "N2": "2 Nb at 2.19 Å, 1 Zr at 2.24 Å and 3 Ca (1 at 2.41 and 2 at 2.46 Å)"}, "shortest_distances_of_other_pairs_Å": {"Ca–Ca": 3.21, "Ca–Nb": 3.34, "Ca–Zr": 3.34}, "lowest_mixture_of_other_formulas": [{"formula": "Ca2NbN3", "space_group": "Cmc2_1", "share_of_atoms": 0.5, "formation_energy_eV_per_atom": -1.413, "structure_is_from": "our own calculations"}, {"formula": "CaZrNb2N4", "space_group": "Pnnm", "share_of_atoms": 0.333, "formation_energy_eV_per_atom": -1.562, "structure_is_from": "our own calculations"}, {"formula": "CaZrN2", "space_group": "R-3m", "share_of_atoms": 0.167, "formation_energy_eV_per_atom": -1.767, "structure_is_from": "the Materials Project"}], "energy_above_that_mixture_meV_per_atom": 23}, "structure": {"cell": {"a": 5.574, "b": 9.651, "c": 5.856, "beta": 108.49}, "sites": [["Ca", "2a", 0, 0, 0], ["Ca", "4g", 0, 0.3331, 0], ["Zr", "2d", 0, 0.5, 0.5], ["Nb", "4h", 0, 0.1666, 0.5], ["N", "4i", 0.2305, 0, 0.714], ["N", "8j", 0.2416, 0.3297, 0.7139]], "relaxed_in": "r²SCAN", "before_relaxation": {"source": "a calculated one from the Alexandria database", "space_group": "C2/m", "cell": {"a": 5.607, "b": 9.719, "c": 5.896, "beta": 108.45}, "sites": [["Ca", "2a", 0, 0, 0], ["Ca", "4g", 0, 0.3333, 0], ["Zr", "2d", 0, 0.5, 0.5], ["Nb", "4h", 0, 0.1667, 0.5], ["N", "4i", 0.2318, 0, 0.7161], ["N", "8j", 0.2423, 0.33, 0.716]]}}, "notes_on_the_results": {"notes": ["Through its 6 N, each Ca shares edges with 6 Ca, 2 Zr and 4 Nb, and corners with 2 Zr and 4 Nb. Through its 6 N, Zr shares edges with 6 Ca and 6 Nb, and corners with 6 Ca. Through its 6 N, Nb shares edges with 6 Ca, 3 Zr and 3 Nb, and corners with 6 Ca.", "No lower state came from starting with parallel or opposed spins."]}, "run_times": {"relaxation_and_ground_state": ["The learned potential PET-MAD, first guess at the structure, which DFT may not use (12 atoms): 11 s on 4 vCPUs (AMD EPYC).", "r²SCAN single point, 4 runs (12 atoms): from 11 s to 13 s (both of those: 240 k-points, light settings) on 4 vCPUs (AMD EPYC), summing to 48 s.", "r²SCAN single point, 9 runs: from 10 s (12 atoms, 240 k-points, spin-polarised, light settings) to 25 s (24 atoms, 120 k-points, spin-polarised, light settings) on 16 vCPUs (AMD EPYC), summing to 2.3 min.", "r²SCAN relaxation (12 atoms, 294 k-points, 6 steps): 18 s on 16 vCPUs (AMD EPYC).", "r²SCAN single point with band energies (12 atoms, 288 k-points, bands at 454 k-points): 14 s on 16 vCPUs (AMD EPYC).", "Together these used 49 vCPU-minutes."]}}